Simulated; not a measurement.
{"formula": "TaFe4Ga", "space_group": "F-43m", "property": "plasma frequency and Fermi velocity", "method": {"name": "r²SCAN", "program": "The DFT code and BoltzTraP2 26.3.1", "known_error": "In our tests on 28 metals, its plasma frequencies missed the measured ones by 13% in the median and were mostly too high, most of all in the magnets Fe and FeSn, at 1.7 and 2.6 times the measured."}, "notes": ["BoltzTraP2 interpolated the bands from 104 irreducible k-points. The sums over the Fermi surface are at 300 K, without spin–orbit coupling. The plasma frequency is Drude's, unscreened. All electrons are taken to have one mean free path λ, which isn't calculated. Correlations that make electrons heavier are left out.", "These are the figures of the magnetic order that is given, and can change much with that order.", "The remaining notes are on the crystal's structure and ground state.", "r²SCAN puts the magnetic metals Cr, Fe and Co too low in energy beside many of their compounds, so one that has been made can seem unstable, most of all where that element is among its competing phases.", "The magnetic orders were compared without spin–orbit coupling, which is strong on Ta, and can change which is lowest.", "r²SCAN can give a metal moments that are too large, or that the real one lacks, and can choose the wrong order."], "values": {"plasma_frequency_eV": 2.67, "rms_fermi_velocity_1e5_m_per_s": 2.79, "resistivity_times_mean_free_path_1e-16_ohm_m2": 21.5, "spin_polarisation_of_current_percent": 26}, "structure": {"cell": {"a": 6.768}, "sites": [["Ta", "4a", 0, 0, 0], ["Fe", "16e", 0.6246, 0.6246, 0.6246], ["Ga", "4c", 0.25, 0.25, 0.25]], "relaxed_in": "r²SCAN", "starting_structure": "a calculated one from the Alexandria database"}, "ground_state": {"method": "r²SCAN", "program": "dft", "energy_above_hull_meV_per_atom": 93, "magnetic_order": "ferrimagnetic"}, "notes_on_the_results": {"notes": ["The mean plasma frequency is 2.12 eV for the majority spin and 1.63 eV for the minority spin, which add in squares. In these sums the two spins have 0.28 and 0.18 states per eV and atom, with root-mean-square velocities of 2.84 and 2.72 × 10⁵ m/s. With one relaxation time, the current's spin polarisation is 26%, in favour of the majority spin."]}, "run_times": {"this_property": ["r²SCAN single point with band energies, 2 runs (6 atoms, 11×11×11 k-mesh, spin-polarised): 14 s (bands at 45 k-points) and 20 s (bands at 104 k-points) on 4 vCPUs (AMD EPYC).", "r²SCAN single point with band energies (6 atoms, 11×11×11 k-mesh, bands at 320 k-points, spin-polarised): 16 s on 16 vCPUs (AMD EPYC).", "BoltzTraP2, band interpolation and Boltzmann transport, 2 runs (6 atoms, 10 bands): 7 s (45 irreducible k-points) and 7 s (104 irreducible k-points) on 4 vCPUs (AMD EPYC).", "Together these used 7.5 vCPU-minutes."]}}